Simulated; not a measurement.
{"formula": "PbFeP2O7", "space_group": "P2_1/c", "property": "relaxed structure and formation energy", "method": {"name": "r²SCAN+U (U = 2.5 eV on Fe)", "program": "dft", "known_error": "On oxides and halides with a U in our tests, it missed measured formation enthalpies by 0.03 eV per atom and volumes by 1% on average. Its competing phases and elements may have used any of our builds. Put on one zero, their energies agreed within 0.13 meV per atom in nine of ten, but about one magnetic run in fifty ended in another state."}, "notes": ["A learned potential took the relaxation's first steps, and DFT finished it. No distortion of lower symmetry was looked for, except any that an order of spins or orbitals brings, so the crystal may be unstable against one.", "The values with spin–orbit coupling rest on a further run, with no atom moved and the spins started along c. All the others leave it out. In our tests on four compounds of Pb, formation energies lay 0.12 eV per atom below measured enthalpies on average without the coupling, and 0.03 below with it.", "The hull is built from a list of measured and predicted phases of these elements, in the same method. Most of those were relaxed by a learned potential and then loosely by DFT, which in a few left the potential's cell as it was.", "The energies of the metals with a U, and of O₂, F₂ and Cl₂, each have a shift that is fitted to measured formation enthalpies.", "A label such as P1 counts that element's sites, in the structure's order.", "The formation energy is relative to fcc Pb, Fe's fitted energy, black P (measured enthalpies usually start from red P or else from white P, which lies higher) and O₂'s fitted energy.", "Our list of phases has no other structure of this formula, so none was compared.", "In our tests on oxides, the gap in r²SCAN with a U missed measured ones by 0.5 eV on average, and was about as often too wide as too narrow.", "With spin–orbit coupling a gap in r²SCAN+U is usually too narrow, so it needn't be nearer the real one than the gap without.", "r²SCAN+U can choose the wrong magnetic order, or give one to a crystal that really has none."], "caution": "Some of these results are doubtful; see the notes after them.", "values": {"formation_energy_eV_per_atom": -2.246, "energy_above_hull_meV_per_atom": 0, "band_gap_eV": 3.44, "gap_is_direct": true, "least_direct_gap_eV": 3.44, "density_g_per_cm3": 5.02, "volume_Å3_per_atom": 13.13, "magnetic_order": "antiferromagnetic", "kind_of_order_is_decided_in_this_method": true, "net_moment_μB_per_formula_unit": 0.0, "formation_energy_with_spin_orbit_eV_per_atom": -2.211, "band_gap_with_spin_orbit_eV": 3.08, "dimensions_of_bonding": 3, "is_polar": false, "nearest_neighbours_Å": {"P–O": 1.52, "Fe–O": 2.01, "Pb–O": 2.45}, "neighbours": {"Pb": "8 O at 2.45 to 2.92 Å [1 more O at 3.43 Å]", "Fe": "5 O at 2.01 to 2.19 Å [distorted FeO₅ square pyramid]", "P1 and P2": "4 O at 1.52 to 1.61 Å", "O1, O2, O6 and O7": "1 P at 1.52 to 1.53 Å, 1 Fe at 2.01 to 2.11 Å (P–O–Fe 117 to 143°) and 1 Pb at 2.70 to 2.74 Å", "O3": "2 P at 1.60 and 1.61 Å (129° apart)", "O4": "1 P at 1.52 Å and 2 Pb at 2.45 and 2.68 Å", "O5": "1 P at 1.53 Å, 1 Fe at 2.19 Å (P–O–Fe 113°) and 2 Pb at 2.53 and 2.92 Å"}, "shortest_distances_of_other_pairs_Å": {"Pb–Fe": 3.69}, "lowest_mixture_of_other_formulas": [{"formula": "PbFe3(P2O7)2", "space_group": "P2_1/c", "share_of_atoms": 0.667, "formation_energy_eV_per_atom": -2.246, "structure_is_from": "the Materials Project"}, {"formula": "Pb2P2O7", "space_group": "P-1", "share_of_atoms": 0.333, "formation_energy_eV_per_atom": -2.235, "structure_is_from": "the Materials Project"}], "energy_above_that_mixture_meV_per_atom": -3}, "structure": {"cell": {"a": 5.405, "b": 8.323, "c": 13.858, "beta": 112.07}, "sites": [["Pb", "4e", 0.0654, 0.1745, 0.2788], ["Fe", "4e", 0.4272, 0.1488, 0.6059], ["P", "4e", 0.2013, 0.6997, 0.0176], ["P", "4e", 0.413, 0.5384, 0.6629], ["O", "4e", 0.0688, 0.1708, 0.4747], ["O", "4e", 0.2015, 0.6855, 0.908], ["O", "4e", 0.2809, 0.6157, 0.5489], ["O", "4e", 0.2875, 0.0637, 0.7997], ["O", "4e", 0.2908, 0.621, 0.7331], ["O", "4e", 0.3335, 0.1376, 0.1509], ["O", "4e", 0.4203, 0.5968, 0.0963]], "relaxed_in": "r²SCAN+U (U = 2.5 eV on Fe)", "before_relaxation": {"source": "a calculated one from the Materials Project", "space_group": "P2_1/c", "cell": {"a": 5.463, "b": 8.448, "c": 14.056, "beta": 112.15}, "sites": [["Pb", "4e", 0.066, 0.1753, 0.2784], ["Fe", "4e", 0.4255, 0.1501, 0.6057], ["P", "4e", 0.2038, 0.6997, 0.0183], ["P", "4e", 0.4146, 0.5393, 0.664], ["O", "4e", 0.067, 0.1714, 0.4751], ["O", "4e", 0.2055, 0.6885, 0.9094], ["O", "4e", 0.2843, 0.6172, 0.551], ["O", "4e", 0.2856, 0.0634, 0.7983], ["O", "4e", 0.2941, 0.6212, 0.7345], ["O", "4e", 0.3336, 0.1351, 0.151], ["O", "4e", 0.4211, 0.5958, 0.0957]]}}, "notes_on_the_results": {"notes": ["Through its 8 O, Pb shares edges with 2 Pb, 2 Fe and 1 P, and corners with 2 Fe and 6 P. Through its 5 O, Fe shares edges with 2 Pb, and corners with 2 Pb and 5 P. Through its 4 O, P1 shares corners with 3 Pb, 3 Fe and 1 P (P–O–P 129°). Through its 4 O, P2 shares an edge with 1 Pb, and corners with 3 Pb, 2 Fe and 1 P (P–O–P 129°).", "The relaxed crystal is itself among the listed phases, one from the Materials Project, and the Materials Project or the COD lists a sample in its space group.", "Occupations of the d shells' natural orbitals, out of 1 for each spin, with U = 2.5 eV on Fe: Fe, majority 1.00 × 3, 0.99 × 2 and minority 0.98, 0.12, 0.05, 0.04, 0.03.", "The electrons with a U may settle in several states, and this is the lowest that a search found in this cell.", "The band gap is direct, at Γ.", "Its band edges weren't searched for again with spin–orbit coupling, so its gap with that may be too wide."]}, "run_times": {"relaxation_and_ground_state": ["The learned potential PET-OMat, first guess at the structure, which DFT may not use (44 atoms): 11 s on 4 vCPUs (Intel Xeon).", "r²SCAN+U single point, 25 runs: from 11 s (44 atoms, 24 k-points, light settings) to 2.2 min (44 atoms, 72 k-points, spin-polarised) on 16 vCPUs (AMD EPYC), summing to 14 min.", "r²SCAN+U search for the lowest filling of the orbitals, 2 runs (44 atoms, 6 k-points, spin-polarised, light settings): 1.8 to 6.1 min each on 4 vCPUs (AMD EPYC).", "r²SCAN+U relaxation (44 atoms, 24 k-points, spin-polarised, 8 steps): 58 s on 16 vCPUs (AMD EPYC).", "r²SCAN+U single point with band energies, 3 runs (44 atoms, spin-polarised): from 24 s (12 k-points, bands at 10 k-points) to 2.0 min (72 k-points, bands at 55 k-points) on 16 vCPUs (AMD EPYC), summing to 3.5 min.", "r²SCAN+U+SOC single point with band energies (44 atoms, 12 k-points, bands at 10 k-points): 83 s on 16 vCPUs (AMD EPYC).", "Together these used 5.9 vCPU-hours."]}}